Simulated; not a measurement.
{"formula": "Ni2TaAl", "space_group": "Fm-3m", "property": "cell", "units": {"volume": "Å³ per atom", "a": "Å"}, "notes": ["A calculated cell leaves out zero-point and thermal expansion, unless its method names them.", "The starting structure is a calculated one from the Materials Project, with 4 atoms in the primitive cell.", "A method without structure_from relaxed the crystal itself. Its time sums all of its runs on this crystal, with any search of magnetic orders. A method with structure_from starts from that ground state, whose runs its time leaves out, and so does one with relaxed_again_from, which then relaxes the crystal by its own method. Runs on elements and free atoms, which many crystals share, are mostly left out too. Machines differ, so like runs' times can differ severalfold. K-points are counted before symmetry."], "calculated": {"learned potentials": [{"method": "MACE-MPA-0 (a learned potential that was trained on PBE), at its own relaxed structure and not DFT's", "program": "UPET 0.3.1; MACE 0.3.16; ASE 3.30", "calculation": "a look by learned potentials", "values": {"volume": 13.31}, "vCPU_hours": 0.68, "longest_run": "The learned potentials MACE-MPA-0, PET-MAD, PET-OMat and PET-OMATPES, relaxation in each (20 atoms): 44 s on 4 vCPUs (AMD EPYC)", "time_is_shared_with": ["PET-OMATPES", "PET-OMat"]}, {"method": "PET-OMat (a learned potential that was trained on PBE), at its own relaxed structure and not DFT's", "program": "UPET 0.3.1; MACE 0.3.16; ASE 3.30", "calculation": "a look by learned potentials", "values": {"volume": 13.33}, "vCPU_hours": 0.68, "longest_run": "The learned potentials MACE-MPA-0, PET-MAD, PET-OMat and PET-OMATPES, relaxation in each (20 atoms): 44 s on 4 vCPUs (AMD EPYC)", "time_is_shared_with": ["PET-OMATPES", "MACE-MPA-0"]}, {"method": "PET-OMATPES (a learned potential that was trained on r²SCAN), at its own relaxed structure and not DFT's", "program": "UPET 0.3.1; MACE 0.3.16; ASE 3.30", "calculation": "a look by learned potentials", "values": {"volume": 13.07}, "vCPU_hours": 0.68, "longest_run": "The learned potentials MACE-MPA-0, PET-MAD, PET-OMat and PET-OMATPES, relaxation in each (20 atoms): 44 s on 4 vCPUs (AMD EPYC)", "time_is_shared_with": ["PET-OMat", "MACE-MPA-0"]}], "the local density approximation": [{"method": "LDA", "program": "our DFT code", "values": {"volume": 12.62, "a": 5.866}, "vCPU_hours": 0.064, "longest_run": "Our DFT code, LDA relaxation (4 atoms, 16×16×16 k-mesh, 5 steps): 14 s on 4 vCPUs (Intel Xeon)"}], "GGAs": [{"method": "AM05", "program": "VASP 6.6.1", "values": {"volume": 12.93, "a": 5.914}}, {"method": "BLYP", "program": "our DFT code", "values": {"volume": 13.87, "a": 6.054}, "vCPU_hours": 0.052, "longest_run": "Our DFT code, BLYP single point (4 atoms, 8×8×8 k-mesh, spin-polarised, light settings): 10 s on 4 vCPUs (Intel Xeon)"}, {"method": "PBE", "program": "VASP 6.6.1", "values": {"volume": 13.41, "a": 5.987}}, {"method": "PBE", "program": "our DFT code", "values": {"volume": 13.41, "a": 5.986}, "vCPU_hours": 0.056, "longest_run": "Our DFT code, PBE single point with band energies (4 atoms, 9×9×9 k-mesh, bands at 145 k-points): 17 s on 4 vCPUs (Intel Xeon)"}, {"method": "PBEsol", "program": "our DFT code", "values": {"volume": 12.97, "a": 5.92}, "vCPU_hours": 0.064, "longest_run": "Our DFT code, PBEsol relaxation (4 atoms, 9×9×9 k-mesh, 5 steps): 14 s on 4 vCPUs (Intel Xeon)"}, {"method": "PBEsol", "program": "VASP 6.6.1", "values": {"volume": 12.96, "a": 5.919}}, {"method": "revPBE", "program": "our DFT code", "values": {"volume": 13.61, "a": 6.017}, "vCPU_hours": 0.059, "longest_run": "Our DFT code, revPBE relaxation (4 atoms, 9×9×9 k-mesh, 6 steps): 13 s on 4 vCPUs (Intel Xeon)"}, {"method": "RPBE", "program": "our DFT code", "values": {"volume": 13.69, "a": 6.028}, "vCPU_hours": 0.037, "longest_run": "Our DFT code, RPBE relaxation (4 atoms, 16×16×16 k-mesh, 4 steps): 13 s on 4 vCPUs (Intel Xeon)"}], "GGAs with dispersion forces": [{"method": "BEEF-vdW", "program": "VASP 6.6.1", "values": {"volume": 13.51, "a": 6.002}}, {"method": "optB86b-vdW", "program": "VASP 6.6.1", "values": {"volume": 13.16, "a": 5.949}}, {"method": "optB88-vdW", "program": "VASP 6.6.1", "values": {"volume": 13.35, "a": 5.977}}, {"method": "PBE+D3", "program": "our DFT code", "values": {"volume": 12.99, "a": 5.924}, "vCPU_hours": 0.053, "longest_run": "Our DFT code, PBE+D3 single point with band energies (4 atoms, 1,024 k-points, bands at 145 k-points): 18 s on 4 vCPUs (Intel Xeon)"}, {"method": "rev-vdW-DF2", "program": "VASP 6.6.1", "values": {"volume": 13.19, "a": 5.954}}, {"method": "revPBE+D3", "program": "our DFT code", "values": {"volume": 12.82, "a": 5.898}, "vCPU_hours": 0.044, "longest_run": "Our DFT code, revPBE+D3 relaxation (4 atoms, 9×9×9 k-mesh, 5 steps): 12 s on 4 vCPUs (Intel Xeon)"}, {"method": "rVV10", "program": "VASP 6.6.1", "values": {"volume": 13.59, "a": 6.013}}, {"method": "vdW-DF-cx", "program": "VASP 6.6.1", "values": {"volume": 13.04, "a": 5.931}}, {"method": "vdW-DF2", "program": "VASP 6.6.1", "values": {"volume": 14.14, "a": 6.093}}, {"method": "vdW-DF3-opt2", "program": "VASP 6.6.1", "values": {"volume": 13.15, "a": 5.948}}], "meta-GGAs": [{"method": "LAK", "program": "VASP 6.6.1", "values": {"volume": 13.5, "a": 6}}, {"method": "MS2", "program": "VASP 6.6.1", "values": {"volume": 12.95, "a": 5.918}}, {"method": "OFR2", "program": "VASP 6.6.1", "values": {"volume": 12.97, "a": 5.92}}, {"method": "revTPSS", "program": "VASP 6.6.1", "values": {"volume": 12.94, "a": 5.916}}, {"method": "r²SCAN", "program": "our DFT code", "values": {"volume": 13.07, "a": 5.935}, "vCPU_hours": 0.1, "longest_run": "Our DFT code, r²SCAN relaxation (4 atoms, 16×16×16 k-mesh, 5 steps): 11 s on 4 vCPUs (Intel Xeon Platinum 8375C)"}, {"method": "r²SCAN", "program": "VASP 6.6.1", "values": {"volume": 13.04, "a": 5.931}}, {"method": "r²SCAN", "program": "ABINIT 10.8.3", "values": {"volume": 13.12, "a": 5.943}}, {"method": "r²SCAN+D3", "program": "our DFT code", "values": {"volume": 12.89, "a": 5.908}, "vCPU_hours": 0.082, "longest_run": "Our DFT code, r²SCAN+D3 single point with band energies (4 atoms, 1,024 k-points, bands at 145 k-points): 16 s on 4 vCPUs (Intel Xeon)"}, {"method": "r²SCAN+D4", "program": "our DFT code", "values": {"volume": 12.98, "a": 5.923}, "vCPU_hours": 0.1, "longest_run": "Our DFT code, r²SCAN+D4 relaxation (4 atoms, 9×9×9 k-mesh, 5 steps): 13 s on 4 vCPUs (Intel Xeon)"}, {"method": "r²SCAN+rVV10", "program": "our DFT code", "values": {"volume": 12.97, "a": 5.92}, "vCPU_hours": 0.14, "longest_run": "Our DFT code, r²SCAN+rVV10 single point (8 atoms, 432 k-points, spin-polarised, light settings): 23 s on 4 vCPUs (Intel Xeon)"}, {"method": "r²SCAN-L", "program": "VASP 6.6.1", "values": {"volume": 13.22, "a": 5.959}}], "hybrid functionals": [{"method": "B3LYP", "program": "our DFT code", "values": {"volume": 13.44, "a": 5.992}, "vCPU_hours": 0.75, "longest_run": "Our DFT code, B3LYP single point (4 atoms, 432 k-points, spin-polarised): 45 s on 16 vCPUs (AMD EPYC)"}, {"method": "HSE06", "program": "our DFT code", "values": {"volume": 13.05, "a": 5.933}, "vCPU_hours": 0.54, "longest_run": "Our DFT code, HSE06 relaxation (4 atoms, 432 k-points, 3 steps): 29 s on 16 vCPUs (AMD EPYC)"}, {"method": "HSE06+D3", "program": "our DFT code", "values": {"volume": 12.54, "a": 5.854}, "vCPU_hours": 0.58, "longest_run": "Our DFT code, HSE06+D3 relaxation (4 atoms, 432 k-points, 4 steps): 37 s on 16 vCPUs (AMD EPYC)"}, {"method": "HSEsol", "program": "our DFT code", "values": {"volume": 12.77, "a": 5.89}, "vCPU_hours": 0.63, "longest_run": "Our DFT code, HSEsol relaxation (4 atoms, 432 k-points, 4 steps): 47 s on 16 vCPUs (AMD EPYC)"}, {"method": "PBE0", "program": "our DFT code", "values": {"volume": 13.05, "a": 5.933}, "vCPU_hours": 0.71, "longest_run": "Our DFT code, PBE0 single point (4 atoms, 432 k-points, spin-polarised): 50 s on 16 vCPUs (AMD EPYC)"}, {"method": "r²SCAN0", "program": "our DFT code", "values": {"volume": 12.86, "a": 5.903}, "vCPU_hours": 0.76, "longest_run": "Our DFT code, r²SCAN0 single point (4 atoms, 432 k-points, spin-polarised): 53 s on 16 vCPUs (AMD EPYC)"}, {"method": "r²SCANh", "program": "our DFT code", "values": {"volume": 12.97, "a": 5.921}, "vCPU_hours": 0.75, "longest_run": "Our DFT code, r²SCANh single point (4 atoms, 432 k-points, spin-polarised): 53 s on 16 vCPUs (AMD EPYC)"}]}, "without_a_value": [{"methods": ["PBE+U in our DFT code"], "why": "Our set-up doesn't run it: PBE+U's Hubbard U and elements' energies were fitted to oxides, and don't hold in an alloy."}, {"methods": ["SCAN in VASP"], "why": "Our set-up doesn't run it."}]}